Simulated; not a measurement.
{"formula": "AcSbO2Se", "space_group": "Cmcm", "property": "orbital make-up of the electronic states", "method": {"name": "r²SCAN, with Löwdin's projections of the states", "program": "our DFT code", "known_error": "In our tests on 61 crystals, our DFT code and VASP agreed within 0.05 eV on a centre and 1 point on a share nine times in ten, but another choice of orbitals often changes a share by 10 to 60% of itself, and typically moves a centre by 0.1 eV, or by 0.3 for an early metal's d and 0.7 for a metal's p."}, "notes": ["Our DFT code projects the states on free atoms' orbitals, made orthogonal by Löwdin's method, and our own script averages over energy, so counts and shares are approximate.", "A shell's centre is the mean energy of the middle 80% of its filled states, over all its element's atoms, and its marks are the means around their 10% and 90% points. Its count includes its share of the bonds, so a formally empty shell has one too.", "What a shell has below the lowest energy that is counted, as in the 2s bands of N, O and F, is left out, so its count can be short.", "Energies are from the valence-band top, and states are counted down to −12 eV, or −17 for Sb 5s. A shell may have gaps between its marks, so its centre is a mean and needn't be a level. Weight in a distant band can pull a mark far out, and the centre too.", "The shares of the highest filled and the lowest empty state are means over any states that are degenerate with them. Those within 0.3 eV can differ, since a flatter band nearby can outweigh that state.", "The rest of the states lies in shells that aren't named, such as most elements' outer s, or in no orbital, as between the atoms. Most metals' empty p shells aren't projected on, so their neighbours' counts and shares take in part of that weight.", "The d shell of Ac is wide enough to take in part of the neighbours' states, so its weight in the filled states can be too high.", "The f shell of Ac is empty in the free atom, so its count is mixed in from other states, and its weight in the filled states depends much on the projection.", "These states are calculated without spin–orbit coupling, which would split Sb 5p and Se 4p.", "The remaining notes are on the crystal's structure and ground state.", "The gap in r²SCAN is typically 20 to 30% too narrow, by our tests."], "structure": {"cell": {"a": 5.698, "b": 12.5, "c": 5.562}, "sites": [["Ac", "4c", 0, 0.129, 0.25], ["Sb", "4c", 0, 0.4232, 0.25], ["O", "8e", 0.2735, 0, 0], ["Se", "4c", 0, 0.7532, 0.25]], "relaxed_in": "r²SCAN", "starting_structure": "a calculated one from the Alexandria database"}, "values": {"filled_shells": {"Ac 6d": {"electrons_per_atom": 1.4, "centre_eV": -3.13, "lower_mark_eV": -9.6, "upper_mark_eV": -0.5}, "Ac 5f": {"electrons_per_atom": 0.5, "centre_eV": -2.72, "lower_mark_eV": -9.5, "upper_mark_eV": -0.3}, "Sb 5s": {"electrons_per_atom": 1.5, "centre_eV": -6.89, "lower_mark_eV": -9.8, "upper_mark_eV": -0.4}, "Sb 5p": {"electrons_per_atom": 1.5, "centre_eV": -4.14, "lower_mark_eV": -5.9, "upper_mark_eV": -1.3}, "O 2p": {"electrons_per_atom": 4.9, "centre_eV": -3.7, "lower_mark_eV": -6.5, "upper_mark_eV": -1.9}, "Se 4p": {"electrons_per_atom": 4.6, "centre_eV": -0.9, "lower_mark_eV": -2.5, "upper_mark_eV": -0.2}}, "shares_within_0.3_eV_of_the_valence_band_top_percent": {"Se 4p": 65, "O 2p": 11, "Sb 5s": 9, "Ac 6d": 5, "Ac 5f": 4, "Sb 5p": 3, "the rest": 3}, "shares_within_0.3_eV_of_the_conduction_band_bottom_percent": {"Sb 5p": 34, "Ac 6d": 21, "Sb 5s": 8, "O 2p": 7, "Se 4p": 2, "Ac 5f": 2, "the rest": 26}, "shares_of_the_highest_filled_state_percent": {"Se 4p": 83, "O 2p": 5, "Ac 5f": 4, "Ac 6d": 2, "Sb 5s": 2, "Sb 5p": 1, "the rest": 3}, "shares_of_the_lowest_empty_state_percent": {"Sb 5p": 33, "Ac 6d": 23, "Sb 5s": 8, "O 2p": 5, "Ac 5f": 2, "the rest": 29}}, "ground_state": {"method": "r²SCAN", "program": "our DFT code", "energy_above_hull_meV_per_atom": 0, "magnetic_order": "none"}, "run_times": {"this_property": ["Our DFT code, r²SCAN single point with density of states (10 atoms, 5×5×5 k-mesh, 1,210-point k-mesh for the density of states): 23 s on 16 vCPUs (AMD EPYC)."]}}